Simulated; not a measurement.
{"formula": "BaIrAl9", "space_group": "P6_3/mmc", "property": "surface energy and work function", "of": {"face": "(1 0 -1 0)", "terminations": ["2 Ba, with Al at 0.35 Å beneath it as cut", "Al, with 4 Al at 1.03 Å beneath it as cut"]}, "method": {"name": "r²SCAN on a slab", "program": "dft", "known_error": "In our r²SCAN tests, work functions were 0.2 eV too low on average and up to 0.7 (37 faces of 16 crystals), and five elements' mean surface energies within 21% of measurement; compounds' are untested."}, "notes": ["The surface stress is rough: in our test on one face of a metal, it went from 0.8 to 1.9 N/m with the mesh and the thickness.", "The cut breaks 28.3 Ba–Al (3.41 to 3.80 Å), 18.9 Al–Al (2.77 to 2.99 Å) and 3.1 Ir–Al (2.54 Å) bonds per nm², for the two new faces together.", "The slab's two sides differ, so its energy and stress are their means, and any pair of numbers is in the order of the terminations.", "The slab is bare and stoichiometric. A learned potential (PET-OMat) chose its cut and starting positions, from which r²SCAN relaxed it, with its middle held. A reconstruction may have been missed, and no other thickness was tried.", "The values leave out spin–orbit coupling."], "structure": {"cell": {"a": 7.577, "c": 8.392}, "sites": [["Ba", "2b", 0, 0, 0.25], ["Ir", "2c", "1/3", "2/3", 0.25], ["Al", "6h", 0.5268, 0.0536, 0.25], ["Al", "12k", 0.2104, 0.4208, 0.0117]], "relaxed_in": "r²SCAN", "starting_structure": "a guess, made by putting other elements into another crystal's structure, and relaxing or resizing it with learned potentials", "slab": {"atoms": 44, "thickness_A": 13.1, "surface_cell": {"a": 7.58, "b": 8.39, "gamma": 90.0}}}, "values": {"mean_surface_energy_J_per_m2": 1.01, "work_function_eV": [2.09, 4.02], "mean_tensile_surface_stress_averaged_over_directions_N_per_m": 0.2, "outer_atoms_move_out_from_slab_middle_A": [{"Ba": -0.18}, {"Al": -0.69}]}, "ground_state": {"method": "r²SCAN", "program": "dft", "energy_above_hull_meV_per_atom": 0, "magnetic_order": "none"}, "notes_on_the_results": {"notes": ["Another cut of this face gives 0.96 J/m²."]}, "run_times": {"this_property": ["The learned potential PET-OMat, first guess at the structure, which DFT may not use (22 atoms): 9 s on 4 vCPUs (AMD EPYC).", "The learned potential PET-OMat, screening and relaxations of candidate slabs, 3 runs (at most 112 atoms): from 41 s (1 face) to 4.6 min (13 faces) on 16 vCPUs (AMD EPYC), summing to 8.4 min.", "r²SCAN relaxation in a fixed cell, 4 runs (cell with vacuum): from 30 s (44 atoms, 25 k-points, 4 steps) to 50 s (44 atoms, 25 k-points, 5 steps) on 16 vCPUs, summing to 2.5 min.", "r²SCAN single point, 7 runs: from 9 s (22 atoms, 8×8×8 k-mesh) to 46 s (44 atoms, 56 k-points, cell with vacuum) on 16 vCPUs (AMD EPYC), summing to 3.8 min.", "Together these used 3.9 vCPU-hours.", "These runs were for 4 cuts of its faces together."]}}